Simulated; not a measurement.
{"material": "amorphous SiO₂/largely crystalline HfO₂ with an oxide layer of 50% Mg and 50% Nb, at 10.9×10¹⁴ cations/cm²", "family": "thinner and thicker dipole layers between amorphous silica and largely crystalline hafnia", "design": {"dopant": "Mg", "codopant": "Nb", "share": 50, "cations": 12}, "added_cations_1e14_per_cm2": {"Mg": 5.44, "Nb": 5.44}, "method": "Learned potentials made this structure. NEP89 quenched the two films, and PET-MAD relaxed them, and then, with every mass set to 25 u, melted the middle of the stack at 5000 K, held it at 3200 K for 4.5 ps, cooled it to 1400 K in 9 ps and then to 100 K, and relaxed it. r²SCAN at 500 eV (PAW, Γ point, dipole correction) then relaxed it for up to 12 steps, towards 0.12 eV/Å. Atoms tagged 0 stayed where the potentials put them, and those tagged 2 moved as one body. The undoped stacks' and crystalline oxides' values were calculated beforehand in the DFT code, with the same PAW files. A threshold shift is the vacuum step of a blank, which is the same stack with a layer of HfO₂, less this stack's. The blank's layer has as many cations as this one. What HSE06 adds to the blank is taken from a blank with eight. No cell was tested for whether bonds still join the silica to the hafnia.", "check_against_measurements": "At this dose the method failed its check. With La, Al and Y, mean shifts from the blank were 0.37 V off, where predicting no shift gives 0.29, though the three came out in the measured order. From the stack with no layer, which wasn't the check's zero, they were 0.20 V off. The measured values were interpolated or scaled from other doses, and the other elements and quantities are unchecked at this one. Measured with Mg alone, in other stacks: −0.2 V (Ritzenthaler et al., ICICDT 2015) and −0.5 V (Sato et al., VLSI Symposium 2008), both at unknown doses. No measured shift was compared for Nb.", "limits": "There is no silicon channel, gate metal or fixed charge, and the layer was put at the interface by hand. The potentials have no explicit long-range electrostatics. PET-MAD's energies favour large dipoles more than r²SCAN's do, so it probably exaggerates differences between layers. The slab's free faces can set its gap. The melt's height is fixed by an assumed volume for each oxide, which the added thickness mostly repeats.", "note": "This is one small glass. Its step scatters from glass to glass by 0.6 to 1.2 V, depending on the layer, so only the mean of many is a prediction. A state's shares are as the DFT code divides it among the atoms, and another division would give other shares.", "zero_of_the_shifts": "The blank only adds HfO₂ to HfO₂, which should shift nothing, yet its vacuum step lies 0.41 ± 0.05 V from that of the stack with no layer, for an unknown cause. So the zero of these shifts is unsure by about that much, and those from the blank were mostly more negative than the measured ones. This layer's mean shift is negative from the blank and positive from the stack with no layer, so the calculation doesn't show which way it moves a threshold.", "threshold_shift_of_all_cells_V": {"mean": -0.16, "standard_error": 0.075, "cells": 128, "mean_from_the_stack_with_no_layer": 0.25}, "r2SCAN": {"vacuum_step_hafnia_less_silica_eV": -1.314, "slab_gap_eV": 3.226, "highest_filled_state_shares": {"O": 0.94, "Si": 0.01, "Hf": 0.03, "Mg": 0.01, "Nb": 0.0}, "lowest_empty_state_shares": {"O": 0.31, "Si": 0.0, "Hf": 0.02, "Mg": 0.0, "Nb": 0.66}, "threshold_shift_V": 0.246, "largest_force_left_eV_per_angstrom": 0.113, "dopants": {"Mg": {"effective_coordination_number": 4.52, "oxygen_bond_angstrom": 2.044, "share_of_its_oxygens_on_Si": 0.32, "share_of_its_oxygens_on_Hf": 0.36}, "Nb": {"effective_coordination_number": 4.85, "oxygen_bond_angstrom": 1.935, "share_of_its_oxygens_on_Si": 0.16, "share_of_its_oxygens_on_Hf": 0.44}}, "Si_O_Si_bridges": 42, "oxygens_on_one_Si": 12, "O_O_bonds": 0}, "structure_from_the_learned_potentials": {"cell_angstrom": [10.5, 10.5, 30.0], "elements": "O O Si O Si O Si O O O O Si O Si O O Si O O O O O O Si O O O O Si O O O Si Si Si O O Si O O Si O Si O O Si Si O O Si O Si Si O Si Si O O O O O O O O O O O Si O O Si Si Hf O O Hf O Hf Hf O O O O O O Hf O Hf O O O O O Hf Hf O Hf Hf O O Hf Hf O O Hf Hf Hf O O Hf O Hf O O O O O O Hf Hf O O O Hf O Hf O O O O O O O O O O O O Hf O O O Hf Hf Mg O Nb O Nb Mg Nb O O O Nb Nb O O O O Mg O O Mg O O O O O O Mg O O O Mg Nb O", "tags": "111000110001001010101111110011110111101001001100010100001011100110110101222222112212222211212222122111211211212111222212121211211121111121121121111111111111111111111111111111111", "positions_angstrom": [[7.833, 5.728, 10.164], [2.647, 4.84, 9.876], [1.361, 5.538, 10.546], [10.055, 2.446, 8.986], [4.059, 4.326, 6.036], [10.076, 6.903, 7.828], [2.593, 7.061, 12.678], [9.148, 10.356, 12.897], [9.13, 8.247, 5.949], [6.52, 6.773, 7.791], [8.006, 0.011, 5.881], [5.172, 7.88, 11.283], [5.602, 4.932, 5.97], [1.937, 6.441, 5.728], [1.167, 7.002, 9.769], [5.473, 0.71, 6.619], [7.895, 7.02, 11.099], [7.048, 4.171, 8.023], [5.015, 7.519, 17.001], [9.766, 10.467, 7.734], [9.045, 0.312, 10.177], [5.418, 7.913, 9.699], [4.954, 0.414, 9.898], [3.684, 1.366, 9.466], [5.378, 4.958, 9.754], [9.488, 8.749, 14.961], [3.003, 5.303, 5.19], [2.064, 6.485, 7.354], [8.697, 0.832, 11.689], [7.919, 3.354, 10.262], [4.304, 2.839, 9.497], [3.58, 7.256, 13.976], [3.913, 1.186, 6.463], [6.13, 8.609, 17.304], [6.959, 4.486, 9.605], [5.516, 9.311, 11.928], [1.74, 5.794, 12.105], [9.46, 9.825, 6.244], [8.87, 7.169, 12.336], [7.665, 1.368, 8.076], [1.809, 9.397, 5.986], [7.98, 8.155, 9.95], [6.841, 5.403, 6.968], [6.835, 9.361, 7.995], [7.37, 8.434, 16.224], [9.578, 3.228, 10.391], [6.793, 7.977, 8.85], [0.389, 10.054, 5.46], [3.007, 0.001, 5.753], [5.574, 0.361, 11.436], [3.948, 2.685, 5.744], [3.961, 4.351, 9.111], [1.074, 7.456, 8.189], [0.328, 6.162, 5.423], [9.141, 1.09, 8.75], [9.542, 6.713, 6.301], [8.03, 5.874, 17.501], [3.537, 4.511, 7.517], [4.493, 1.11, 12.345], [7.052, 0.964, 11.667], [0.036, 4.55, 10.503], [3.166, 1.264, 7.908], [1.465, 8.93, 7.548], [9.57, 2.256, 11.716], [3.676, 7.371, 11.471], [2.218, 7.992, 5.224], [2.016, 0.433, 13.236], [3.427, 3.216, 14.347], [8.254, 5.712, 6.188], [2.543, 1.255, 10.644], [6.946, 0.243, 7.125], [2.879, 1.382, 12.271], [9.759, 9.016, 24.372], [2.756, 2.518, 22.804], [8.004, 4.922, 24.799], [8.008, 1.108, 23.284], [9.754, 2.52, 22.801], [4.506, 1.108, 23.287], [6.222, 7.863, 20.632], [8.092, 1.391, 21.073], [2.756, 7.766, 22.787], [1.007, 10.16, 24.804], [7.994, 6.641, 21.155], [8.01, 10.164, 24.805], [9.758, 5.239, 22.984], [6.258, 9.017, 24.376], [6.256, 10.493, 22.995], [1.009, 6.354, 23.267], [4.588, 9.167, 20.241], [6.251, 6.257, 19.42], [4.504, 10.164, 24.81], [1.732, 9.364, 15.795], [9.762, 7.766, 22.784], [2.758, 3.772, 24.385], [6.257, 3.775, 24.38], [8.005, 2.478, 24.756], [2.91, 2.945, 20.766], [9.756, 3.773, 24.383], [9.759, 10.493, 22.989], [2.822, 2.908, 12.863], [2.391, 2.634, 17.464], [5.226, 0.979, 15.676], [4.509, 2.476, 24.76], [2.682, 1.525, 19.333], [4.441, 0.384, 19.049], [1.008, 1.107, 23.283], [9.733, 2.808, 20.749], [9.846, 9.477, 19.141], [1.007, 7.718, 24.743], [9.792, 8.109, 20.723], [1.008, 4.916, 24.801], [0.916, 5.384, 19.556], [1.049, 3.926, 20.974], [1.132, 9.171, 20.847], [6.257, 5.24, 22.979], [8.01, 7.724, 24.738], [6.253, 2.519, 22.8], [2.759, 5.237, 22.987], [2.824, 8.017, 20.592], [8.008, 6.357, 23.265], [1.048, 6.622, 21.165], [4.509, 4.921, 24.801], [7.985, 9.178, 20.904], [2.757, 9.015, 24.375], [9.978, 1.322, 15.298], [8.07, 0.03, 19.37], [1.003, 2.473, 24.757], [4.415, 6.762, 21.129], [0.496, 3.554, 17.056], [8.499, 0.272, 17.152], [6.259, 7.77, 22.786], [6.313, 1.136, 19.262], [9.685, 4.213, 19.236], [2.544, 4.131, 18.914], [0.814, 1.356, 21.105], [2.433, 2.464, 15.429], [4.511, 7.723, 24.738], [2.627, 6.767, 16.366], [6.308, 2.73, 20.612], [2.757, 10.491, 22.991], [9.644, 1.584, 19.038], [4.506, 1.428, 21.068], [4.508, 6.356, 23.266], [0.949, 0.212, 19.411], [7.428, 6.561, 13.7], [9.697, 6.619, 19.39], [1.87, 8.158, 17.172], [4.916, 2.693, 14.69], [9.685, 2.262, 17.064], [10.107, 8.595, 13.019], [8.646, 10.402, 15.291], [4.235, 1.745, 17.399], [6.092, 5.906, 14.912], [6.906, 8.735, 18.76], [4.406, 6.059, 15.639], [8.002, 5.345, 19.603], [4.093, 10.292, 14.895], [4.746, 4.86, 17.087], [2.396, 6.833, 19.004], [6.979, 0.415, 14.776], [1.432, 0.79, 15.128], [1.502, 8.226, 12.912], [1.098, 1.067, 17.422], [6.713, 4.386, 16.961], [8.141, 3.058, 16.61], [2.527, 9.45, 18.642], [7.986, 3.999, 21.09], [6.413, 6.952, 11.931], [8.906, 6.126, 14.926], [6.855, 3.856, 18.928], [2.811, 9.211, 14.062], [5.403, 10.06, 17.317], [0.108, 7.471, 17.132], [3.368, 4.787, 14.643], [4.45, 5.329, 19.076], [8.885, 7.128, 16.372], [4.619, 3.936, 20.548]]}, "structure_after_r2SCAN": {"cell_angstrom": [10.5, 10.5, 30.0], "elements": "O O Si O Si O Si O O O O Si O Si O O Si O O O O O O Si O O O O Si O O O Si Si Si O O Si O O Si O Si O O Si Si O O Si O Si Si O Si Si O O O O O O O O O O O Si O O Si Si Hf O O Hf O Hf Hf O O O O O O Hf O Hf O O O O O Hf Hf O Hf Hf O O Hf Hf O O Hf Hf Hf O O Hf O Hf O O O O O O Hf Hf O O O Hf O Hf O O O O O O O O O O O O Hf O O O Hf Hf Mg O Nb O Nb Mg Nb O O O Nb Nb O O O O Mg O O Mg O O O O O O Mg O O O Mg Nb O", "tags": "111000110001001010101111110011110111101001001100010100001011100110110101222222112212222211212222122111211211212111222212121211211121111121121121111111111111111111111111111111111", "positions_angstrom": [[7.794, 5.751, 10.201], [2.649, 4.882, 9.901], [1.357, 5.587, 10.559], [10.055, 2.446, 8.986], [4.059, 4.326, 6.036], [10.076, 6.903, 7.828], [2.502, 7.292, 12.601], [8.935, 10.462, 12.903], [9.13, 8.247, 5.949], [6.52, 6.773, 7.791], [8.006, 0.011, 5.881], [5.146, 7.959, 11.275], [5.602, 4.932, 5.97], [1.937, 6.441, 5.728], [1.161, 7.033, 9.764], [5.473, 0.71, 6.619], [7.856, 7.057, 11.115], [7.048, 4.171, 8.023], [4.879, 7.98, 16.738], [9.766, 10.467, 7.734], [8.978, 0.344, 10.189], [5.417, 7.947, 9.698], [4.874, 0.43, 9.904], [3.646, 1.409, 9.448], [5.37, 4.98, 9.747], [9.359, 9.005, 14.949], [3.003, 5.303, 5.19], [2.064, 6.485, 7.354], [8.576, 0.93, 11.66], [7.926, 3.388, 10.238], [4.3, 2.865, 9.494], [3.48, 7.659, 13.893], [3.913, 1.186, 6.463], [5.959, 9.083, 17.141], [6.945, 4.51, 9.6], [5.502, 9.387, 11.932], [1.697, 5.954, 12.104], [9.46, 9.825, 6.244], [8.822, 7.211, 12.359], [7.665, 1.368, 8.076], [1.809, 9.397, 5.986], [7.976, 8.168, 9.951], [6.841, 5.403, 6.968], [6.835, 9.361, 7.995], [7.258, 8.915, 16.123], [9.58, 3.258, 10.373], [6.793, 7.977, 8.85], [0.389, 10.054, 5.46], [3.007, 0.001, 5.753], [5.477, 0.437, 11.438], [3.948, 2.685, 5.744], [3.949, 4.378, 9.115], [1.074, 7.456, 8.189], [0.328, 6.162, 5.423], [9.141, 1.09, 8.75], [9.542, 6.713, 6.301], [7.697, 6.393, 17.374], [3.537, 4.511, 7.517], [4.343, 1.152, 12.327], [6.935, 1.108, 11.613], [0.049, 4.57, 10.513], [3.166, 1.264, 7.908], [1.465, 8.93, 7.548], [9.52, 2.301, 11.708], [3.627, 7.493, 11.415], [2.218, 7.992, 5.224], [1.773, 0.729, 13.118], [3.271, 3.594, 14.122], [8.254, 5.712, 6.188], [2.454, 1.363, 10.563], [6.946, 0.243, 7.125], [2.753, 1.573, 12.176], [9.452, 9.701, 24.177], [2.449, 3.204, 22.608], [7.698, 5.608, 24.604], [7.701, 1.794, 23.089], [9.447, 3.206, 22.606], [4.2, 1.794, 23.092], [5.92, 8.466, 20.459], [7.796, 2.048, 20.864], [2.449, 8.452, 22.592], [0.701, 10.846, 24.609], [7.677, 7.293, 20.974], [7.704, 10.85, 24.61], [9.451, 5.924, 22.789], [5.951, 9.703, 24.181], [5.949, 11.179, 22.8], [0.702, 7.04, 23.072], [4.308, 9.771, 20.051], [5.91, 6.806, 19.279], [4.197, 10.849, 24.615], [1.431, 9.672, 15.649], [9.456, 8.452, 22.589], [2.451, 4.457, 24.19], [5.95, 4.46, 24.185], [7.698, 3.164, 24.561], [2.55, 3.521, 20.535], [9.449, 4.458, 24.188], [9.452, 11.178, 22.793], [2.771, 3.145, 12.633], [2.093, 3.144, 17.22], [4.97, 1.366, 15.523], [4.202, 3.162, 24.565], [2.394, 2.066, 19.111], [4.167, 0.958, 18.861], [0.701, 1.793, 23.088], [9.431, 3.423, 20.526], [9.549, 10.046, 18.94], [0.7, 8.404, 24.548], [9.474, 8.732, 20.532], [0.701, 5.602, 24.605], [0.597, 5.984, 19.362], [0.738, 4.596, 20.811], [0.842, 9.815, 20.666], [5.951, 5.925, 22.784], [7.703, 8.41, 24.543], [5.946, 3.205, 22.605], [2.452, 5.922, 22.791], [2.531, 8.634, 20.412], [7.701, 7.043, 23.07], [0.74, 7.289, 20.937], [4.202, 5.606, 24.606], [7.694, 9.836, 20.741], [2.45, 9.701, 24.18], [9.682, 1.609, 15.1], [7.779, 0.63, 19.186], [0.696, 3.159, 24.562], [4.126, 7.41, 20.979], [0.181, 3.958, 16.748], [8.2, 0.769, 16.98], [5.952, 8.455, 22.591], [6.017, 1.715, 19.079], [9.403, 4.806, 19.027], [2.119, 4.634, 18.671], [0.549, 2.02, 20.876], [2.193, 2.946, 15.183], [4.204, 8.409, 24.543], [2.48, 7.13, 16.229], [5.981, 3.352, 20.398], [2.45, 11.177, 22.796], [9.375, 2.143, 18.817], [4.194, 2.049, 20.868], [4.201, 7.041, 23.07], [0.661, 0.777, 19.201], [7.389, 6.519, 13.691], [9.334, 7.214, 19.231], [1.723, 8.528, 17.041], [4.747, 3.069, 14.507], [9.371, 2.673, 16.78], [9.972, 8.733, 13.022], [8.366, 10.657, 15.159], [3.952, 2.217, 17.176], [6.012, 6.089, 14.947], [6.672, 9.227, 18.616], [4.242, 6.443, 15.472], [7.67, 5.953, 19.429], [3.671, 10.761, 14.891], [4.401, 5.293, 16.954], [2.278, 7.31, 18.875], [6.708, 0.676, 14.62], [1.23, 1.165, 15.027], [1.376, 8.435, 12.774], [0.86, 1.52, 17.177], [6.45, 4.881, 16.752], [7.846, 3.518, 16.362], [2.237, 9.926, 18.472], [7.679, 4.641, 20.9], [6.364, 7.013, 11.939], [8.86, 6.385, 14.967], [6.568, 4.399, 18.733], [2.576, 9.537, 13.949], [5.201, 10.526, 17.173], [0.03, 7.673, 17.116], [3.29, 5.188, 14.337], [4.061, 5.957, 18.878], [8.787, 7.516, 16.31], [4.255, 4.531, 20.3]]}, "run_times": ["melt and quench of 2 cells with the learned potential PET-MAD, 64 runs (177 atoms): 2,523 to 6,088 s each on 4 vCPUs (AMD EPYC, Intel Xeon).", "r²SCAN relaxation, 128 runs (177 atoms): 108 to 919 s each on 16 vCPUs (AMD EPYC, Intel Xeon).", "HSE06 single point, 4 runs (177 atoms): 481 to 632 s each on 16 vCPUs (AMD EPYC)."]}